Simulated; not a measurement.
{"material": "amorphous Ti₈₅Nb₉Pb₆ oxide", "nominal_atomic_percent": {"Nb": 3.02, "O": 66.5, "Pb": 2.01, "Ti": 28.48}, "how_its_cells_were_made": "The learned potential PET-MAD-S 1.6 cooled 6 melts of about 100 atoms (starting temperature 2800 to 3400 K) at 62 to 74 K/ps, with its pressure corrected to DFT's, to 45% of their starting temperature, and then to 300 K in a few ps. VASP, in r²SCAN+rVV10 without spin, then relaxed each glass's atoms and volume at 0 K. Springs kept the hot anions from pairing. So fast a quench leaves more disorder than a real glass has, and the composition may really crystallise or unmix.", "cell": "Number 3 of 6. One cell's values scatter about the glass's.", "atoms_in_the_cell": {"Nb": 4, "O": 68, "Pb": 2, "Ti": 28}, "structure": {"method": "A learned potential's quench, last relaxed in r²SCAN+rVV10 by our DFT code.", "cubic_cell_side_angstrom": 10.701, "positions_angstrom": {"Nb": [[4.26, 1.1, 2.76], [1.53, 3.1, 3.43], [8.86, 1.09, 6.04], [4.15, 0.06, 9.9]], "O": [[6.94, 6.23, 1.51], [4.62, 5.21, 5.39], [1.76, 5.31, 6.48], [7.19, 2.21, 10.08], [4.86, 1.52, 9.01], [2.46, 2.15, 7.28], [8.06, 2.07, 7.7], [9.56, 4.55, 6.53], [4.28, 9.97, 2.6], [0.2, 4.0, 4.63], [0.77, 6.58, 4.02], [4.39, 0.3, 6.59], [10.54, 8.92, 9.65], [8.58, 2.04, 1.87], [9.35, 5.36, 2.94], [6.66, 9.81, 8.03], [2.6, 3.2, 4.99], [2.33, 7.21, 9.65], [7.93, 8.29, 10.57], [4.82, 9.07, 5.11], [8.78, 2.53, 4.86], [7.0, 0.66, 5.76], [0.58, 4.35, 8.45], [4.62, 5.67, 0.3], [3.17, 0.77, 4.48], [2.85, 7.73, 5.77], [8.56, 0.2, 10.19], [3.39, 0.79, 0.75], [3.84, 5.86, 8.23], [10.27, 8.02, 1.36], [2.07, 9.24, 3.76], [10.43, 8.28, 5.8], [7.46, 8.74, 5.71], [5.78, 4.19, 9.0], [10.64, 1.98, 6.69], [6.04, 6.88, 3.77], [8.49, 6.44, 5.14], [5.95, 10.38, 0.03], [9.58, 3.3, 10.1], [7.13, 5.19, 7.19], [9.61, 10.34, 7.2], [10.66, 5.81, 0.21], [0.46, 1.62, 3.33], [1.86, 7.08, 1.63], [2.02, 9.4, 0.71], [0.14, 1.09, 9.24], [5.07, 2.28, 4.29], [8.53, 8.05, 3.14], [10.59, 0.12, 1.21], [1.29, 2.42, 0.44], [9.27, 10.59, 4.43], [6.06, 7.12, 9.3], [4.44, 8.97, 9.27], [5.19, 3.13, 6.8], [2.35, 0.18, 9.17], [5.65, 7.07, 6.62], [3.73, 7.14, 3.28], [0.76, 7.19, 7.71], [1.7, 10.16, 6.59], [2.29, 4.64, 10.0], [7.23, 4.5, 4.04], [4.45, 7.94, 0.96], [8.65, 7.58, 7.96], [8.21, 10.29, 1.89], [5.84, 1.61, 1.86], [3.07, 2.55, 2.42], [1.09, 4.45, 2.11], [4.76, 4.66, 2.61]], "Pb": [[7.93, 5.84, 10.1], [4.02, 3.53, 0.22]], "Ti": [[0.33, 6.15, 2.28], [7.53, 6.89, 6.63], [2.97, 9.78, 5.3], [3.82, 2.02, 5.94], [8.97, 8.72, 4.73], [1.26, 0.87, 7.65], [1.07, 7.95, 0.12], [9.07, 4.42, 4.74], [10.14, 8.58, 7.8], [0.54, 4.12, 10.48], [1.29, 0.71, 0.09], [7.3, 1.02, 0.87], [6.25, 2.6, 8.42], [4.59, 7.18, 4.97], [9.23, 9.34, 0.58], [9.58, 0.82, 2.65], [1.19, 6.99, 5.75], [6.48, 8.95, 9.58], [7.76, 6.39, 3.15], [2.94, 8.6, 2.29], [5.46, 4.08, 4.13], [5.07, 6.48, 1.98], [5.29, 5.13, 7.25], [5.99, 10.01, 6.33], [1.93, 5.74, 8.42], [0.49, 3.84, 6.61], [9.04, 1.77, 9.31], [4.25, 7.06, 9.88]]}}, "density": {"method": "The volume that VASP's r²SCAN+rVV10 gave after the learned potential's quench.", "known_error": "It was 4% from the measured density (root mean square) in 45 oxide glasses and dense films.", "g_per_cm3": 4.36}, "thermal_conductivity": {"method": "Calculated by the harmonic theory of Allen and Feldman, in r²SCAN+rVV10 without spin, by our plane-wave PAW DFT code. That relaxed the cell's atoms again at its volume, to 0.003 eV/Å, and found its force constants by perturbation theory, at 500 eV and Γ. They were interpolated to 4×4×4 wavevectors, with the long-ranged forces of the Born charges. A mode's diffusivity sums its couplings to the others by the heat flux, and we gave that sum's delta function a Gaussian's standard deviation of 1.2 meV, which is four spacings of the lower half of the modes. The modes have Bose–Einstein statistics, and the structure is frozen at every temperature. Anharmonicity, the long free paths of sound waves, any electrons' heat and a film's interfaces are left out.", "known_error": "It usually reads low, and it failed its check on films. For about 55 bulk oxide glasses at room temperature, it gave a median 0.8 of the measured value, and 0.65 to 1.1 for eight in ten. About a quarter of those were measured as diffusivities, which we multiplied by our own heat capacities. For 19 oxide and nitride films the median was 0.8 too, but that range was 0.5 to 1.6, and it predicted the changes between one laboratory's films no better than assuming none. In–Zn and In–Ga–Zn oxides read 0.45 to 0.75, and no oxide of Hf or Zr could be checked. Other temperatures are nearly unchecked, and the cold values can be much lower still, as Si₃N₄'s was at 100 K.", "cautions": ["Some of these results are doubtful; see the notes after them."], "at_300_k_w_per_m_k": 1.07, "along_x_y_and_z_at_300_k_w_per_m_k": [1.11, 1.05, 1.04], "by_temperature_w_per_m_k": {"100 K": 0.48, "150 K": 0.705, "200 K": 0.868, "250 K": 0.985, "300 K": 1.07, "400 K": 1.17, "500 K": 1.23, "600 K": 1.27}, "notes_on_the_results": {"cautions": ["In this cell, some interpolated modes away from Γ are imaginary, and are left out."]}}, "dielectric_response": {"method": "Perturbation theory in r²SCAN+rVV10 by our DFT code, on a shifted 2×2×2 mesh, with the ions' part from the harmonic modes at Γ. One soft mode can dominate that part in a cell.", "known_error": "These weren't themselves checked against measurements. In 356 oxide cells both constants were a median 2% above those of a method in VASP, whose static constant erred by about 25% against measured oxides. That one was 1.6 to 1.8 times too high for five of nine films with much La or Zr, and only 0.4 to 0.6 of the four highest measured constants, those of Nb₂O₅, SrTa₂O₆, LaLuO₃ and a bismuth borate.", "electronic_dielectric_constant": 5.45, "static_dielectric_constant": 32.4, "mean_born_charges_e": {"Nb": 6.68, "O": -2.67, "Pb": 3.58, "Ti": 5.28}}, "run_times": ["r²SCAN+rVV10 relaxation, perturbation theory with a field and Allen–Feldman sums in our DFT code (102 atoms): 689 s on 16 vCPUs (AMD EPYC)."]}